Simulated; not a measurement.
{"formula": "Mg3FeRh4", "space_group": "Pmmm", "property": "magnetocrystalline anisotropy and orbital moments", "method": {"name": "r²SCAN with spin–orbit coupling, in the projected form, by second variation, summed by tetrahedra", "program": "dft", "known_error": "On 20 ferromagnetic metals in our tests, given their measured structures and orders, it had the measured easy direction for 16 and the anisotropy constant within a factor of two for 10, but another order can reverse its sign. r²SCAN has no unique form for spins that can tilt. On 60 random magnets with small cells, in the DFT code but with smearing, older PAW data and coarser k-meshes, the spin–orbit part in its multicollinear form, which we trust less, differed from the projected form's by a median of 21%, and had the other sign for 6. In the projected form, second variation came within 10% of self-consistent runs for 56 of the 58 of those that had both."}, "notes": ["In the calculated order, spins are parallel out to 7.50 Å, and opposed in half of the Fe–Fe pairs at 8.66 Å and in 2/5 at 9.18 Å. The real crystal's pattern can be another.", "The anisotropy is for 0 K, and includes the dipolar energy. We haven't tested the orbital moments against measurements.", "An element's sites are numbered as they come in the structure.", "The remaining notes are on the crystal's structure and ground state.", "r²SCAN puts the magnetic metals Cr, Fe and Co too low in energy beside many of their compounds, so one that has been made can seem unstable, most of all where that element is among its competing phases.", "r²SCAN can give a metal moments that are too large, or that the real one lacks, and can choose the wrong order."], "structure": {"cell": {"a": 3.059, "b": 4.332, "c": 8.66}, "sites": [["Mg", "1a", 0, 0, 0], ["Mg", "2r", 0, 0.5, 0.2503], ["Fe", "1c", 0, 0, 0.5], ["Rh", "1f", 0.5, 0.5, 0], ["Rh", "1h", 0.5, 0.5, 0.5], ["Rh", "2s", 0.5, 0, 0.2637]], "relaxed_in": "r²SCAN", "starting_structure": "a calculated one from the Alexandria database"}, "values": {"anisotropy_constant_MJ_per_m3": 0.046, "anisotropy_energy_meV_per_magnetic_atom": 0.033, "easy_axis": "c", "hard_axis": "a", "direction_is_clear_of_the_k_point_error": false, "orbital_moments_μB": {"spins along c": {"Fe": 0.057, "Rh2": 0.042, "Rh3": 0.03}, "spins along b": {"Fe": 0.056, "Rh2": 0.04, "Rh3": 0.035}}}, "ground_state": {"method": "r²SCAN", "program": "dft", "energy_above_hull_meV_per_atom": 6, "magnetic_order": "antiferromagnetic"}, "notes_on_the_results": {"notes": ["Spin–orbit coupling is added to the collinear state by second variation. In r²SCAN the spin moments within atomic spheres are Fe ±3.43, Rh2 ±0.61, Rh3 ±0.47 μB. The magnetic atoms are taken to be those of Fe.", "The easiest direction comes out as c. Spins along b cost 0.033 meV per magnetic atom more, and along a, the hardest, 0.402. The barrier between the first two is K = 0.046 MJ/m³, to within about 0.047 from the k-points and how they are summed. K is too near its error, so which direction is easier isn't settled.", "In meV per magnetic atom, the energy along b less that along c is made of +0.142 from spin–orbit coupling in second variation with smearing, +0.012 from removing the smearing and −0.121 from the dipolar fields between the atoms (without a sample's shape). Half the change in each element's spin–orbit energy is Mg +0.001, Fe −0.065, Rh +0.203. That splits what two elements cause together equally between them, and would add up to the first part if second order were exact.", "Orbital moments are means over a site's atoms, projected on orthogonalised (Löwdin) atomic orbitals, in second variation, and positive where parallel to the atom's spin.", "The dipolar part is summed over the spin density of the run without spin–orbit coupling. It leaves out each atom's field on itself, taking an atom to be all the points that lie nearest to it. With touching spheres as the atoms, it would be −0.122 meV per magnetic atom, in place of −0.121.", "In its projected form, r²SCAN sees the spin density only along the direction that is being tested, so a tilt of the spins away from that direction has no exchange field.", "The finest k-mesh has 1,600 points. The directions' energies are summed on it by tetrahedra, which have no smearing but converge more slowly with the k-mesh. The density, the spin and orbital moments and the elements' shares have a Gaussian smearing of 0.1 eV. The PAW data and the cutoff, of 561 eV, are the defaults of the DFT code."]}, "run_times": {"this_property": ["r²SCAN single point (16 atoms, 200 k-points, spin-polarised): 40 s on 8 vCPUs (Intel Xeon).", "NumPy and SciPy, dipolar sum over the spin density: 8 s on 8 vCPUs (Intel Xeon).", "r²SCAN single point with force-theorem magnetic anisotropy, continued from the converged state (16 atoms, 200 k-points, 1,600-point k-mesh for the non-self-consistent bands, spin-polarised): 6.8 min on 8 vCPUs (Intel Xeon).", "Together these used 61 vCPU-minutes."]}}